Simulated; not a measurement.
{"formula": "La6ScZn2", "space_group": "C2/m", "property": "electric field gradients and quadrupole couplings", "method": {"name": "r²SCAN", "program": "dft", "known_error": "These runs use the DFT code's usual PAW data, as the ground state did."}, "notes": ["The gradients are for atoms at rest. Vzz is the tensor's principal value of largest size. A coupling is the size of eQVzz/h, for the isotope's tabulated quadrupole moment Q (Stone, IAEA, INDC(NDS)-0833, 2021). A site's number counts its element's sites in the structure's order.", "At La1, La2, La3 and Zn, a coarser mesh of k-points may change the gradient by up to a quarter, or by 0.04 × 10²¹ V/m² where it is small.", "The gradients are those of the magnetic state, whose order, uneven filling of the orbitals or slight distortion can give a site a gradient or an asymmetry that the structure's symmetry forbids. Where it makes a site's atoms differ, the largest is given. An NQR line leaves out the hyperfine field of that order, which would split it."], "caution": "Some of these results are doubtful; see the notes after them.", "structure": {"cell": {"a": 12.996, "b": 3.721, "c": 12.044, "beta": 108.52}, "sites": [["La", "4i", 0.0379, 0, 0.3221], ["La", "4i", 0.3079, 0, 0.3976], ["La", "4i", 0.3174, 0, 0.1227], ["Sc", "2a", 0, 0, 0], ["Zn", "4i", 0.3646, 0, 0.8328]], "relaxed_in": "r²SCAN", "starting_structure": "a calculated one from the Alexandria database"}, "values": {"sites": {"La1": {"Vzz_1e21_V_per_m2": 13.0, "asymmetry": 0.83, "isotope": "139La", "quadrupole_coupling_size_MHz": 64.9, "highest_NQR_line_MHz": 12.9}, "La2": {"Vzz_1e21_V_per_m2": 5.25, "asymmetry": 0.09, "isotope": "139La", "quadrupole_coupling_size_MHz": 26.1, "highest_NQR_line_MHz": 5.6}, "La3": {"Vzz_1e21_V_per_m2": -14.8, "asymmetry": 0.97, "isotope": "139La", "quadrupole_coupling_size_MHz": 73.8, "highest_NQR_line_MHz": 14.2}, "Sc": {"Vzz_1e21_V_per_m2": 0.9, "asymmetry": 0.18, "Vzz_axis": "at 88° to its shortest bond (to Zn)", "isotope": "45Sc", "quadrupole_coupling_size_MHz": 4.78, "highest_NQR_line_MHz": 1.02}, "Zn": {"Vzz_1e21_V_per_m2": 2.21, "asymmetry": 0.4, "isotope": "67Zn", "quadrupole_coupling_size_MHz": 6.53, "highest_NQR_line_MHz": 1.9}}}, "ground_state": {"method": "r²SCAN", "program": "dft", "energy_above_hull_meV_per_atom": null, "magnetic_order": "ferrimagnetic", "kind_of_order_is_decided_in_this_method": false}, "notes_on_the_results": {"notes": ["Where the asymmetry is near 1, Vzz's sign and axis say little.", "The remaining notes are on the crystal's structure and ground state.", "The magnetic order is undecided, since a rougher run with opposed spins, which are slight within the atomic spheres, ended near or below parallel spins and wasn't followed up. DFT often gives a metal weak moments that the real one lacks, so this one's may not be real.", "We don't give the energy above the hull, which is in doubt."]}, "run_times": {"this_property": ["r²SCAN single point with electric field gradients (9 atoms, 1,800 k-points, spin-polarised): 15 min on 16 vCPUs (Intel Xeon).", "r²SCAN single point with electric field gradients on a coarser k-mesh as a check (9 atoms, 800 k-points, spin-polarised): 4.1 min on 16 vCPUs (Intel Xeon).", "Together these used 5.2 vCPU-hours."]}}